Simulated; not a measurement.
{"step": "CH3CH(CH3)NC(CH3)NC(CH2)CH2* + O* → CH3CH(CH2)NC(CH3)NC(CH2)CH2* + OH*", "face": "Cu(111)", "about": "Part of a network of reactions for the thermal atomic layer deposition of Cu on itself. The slab was cut from the crystal at rev-vdW-DF2's lattice (a = 3.608 Å), and is 6.2 Å thick, with its lowest 50% of atoms held. In rev-vdW-DF2's tests of this slab with Cl, CO and an adatom, a finer k-mesh than the energies' moved an energy of adsorption by up to 0.02 eV (1.4%), a wider cell (where the site was the same) by 0.03 eV (2.2%), and more held layers by 0.04 eV (3.0%), where the percentages are of those energies' mean size.", "method": "Plane-wave PAW DFT in our DFT code. rev-vdW-DF2 made the structures and vibrations, from starts that learned potentials proposed, and r²SCAN+rVV10, optB88-vdW and RPBE are single points on those structures. optB88-vdW is close kin to rev-vdW-DF2, so their agreement shows little, and RPBE has no dispersion, so it binds large fragments too weakly. A star marks what is adsorbed. Each fragment is alone in its cell on a clean face, where a film that grows is crowded and rough. Energies are electronic, with no zero-point energy unless they say so. The slab is Cu100, with its lowest 50 atoms held, in a cell of 1.41 nm² by 25 Å, with a dipole correction. Its k-mesh is 2×2 shifted for structures and 3×3 shifted for energies, which are extrapolated from a Gaussian smearing of 0.2 eV. Each energy had a search for lower electronic states. rev-vdW-DF2's also tested for a magnet, and the other methods have spin only where it found one. Wavenumbers are with the slab held still, so by the reduced mass the stretch of a bond to one of its atoms is too low, by up to about half where that atom is much the lighter. Reactants and products are each at their lowest found, and apart, from runs that aren't among those timed here. Atoms count as bonded within 1.22 times the sum of their covalent radii plus 0.1 Å, and hollows of different stacking aren't told apart.", "search": "The learned potential PET-MAD began 18 scans and 40 guesses with the bonds half made, and refined the lowest, which it also tried at 24 other places. Another learned potential climbed from 32 copies of the lowest tops. DFT tried 3 of the lowest paths, and a lower one may exist. Moves between sites and conformers are taken to be faster than the step. One calculator jumped between all these structures, which is the likely cause of any warning on its trajectory's energy.", "known_errors": ["Against 15 barriers of small molecules on Ru, Rh, Ir and NiAl, derived from measurements (three are those of functionals that match molecular beams, one of them RPBE), the mean absolute error was 0.41 eV (46% of the mean size) in rev-vdW-DF2, 0.50 (55%) in r²SCAN+rVV10, 0.35 (39%) in optB88-vdW and 0.16 (18%) in RPBE. On average rev-vdW-DF2 put the 7 from the gas 0.56 eV (77%) too low, the 5 splittings on the surface 0.29 eV (31%) too low and the 3 recombinations 0.28 eV (22%) too high. In rev-vdW-DF2, 29 differences between them of over 0.2 eV (0.87 on average) were 58% off, and 86% had the right sign. So rev-vdW-DF2 missed our pass mark (0.2 eV and 25%, with differences under 50% off and 85% right in sign). RPBE met it. Trends between faces are barely tested. No measured case had a halogen, a precursor or a large ligand, or was on Mo or a silicide.", "A random 162 steps were searched again on PET-MAD alone, about three times as hard and from another seed. In rev-vdW-DF2 its top was over 0.1 eV lower (about 14% of a typical barrier) in 24, and that much higher in 11. Only 10 of the lower ones were converged saddles that lead to the products, and those were at most 0.5 eV lower.", "As a test of the program alone, VASP made r²SCAN+rVV10 single points on the same structures for 1099 steps of smaller fragments without spin. Its barriers differed from our DFT code's by a mean 0.004 eV (0.6% of their mean size), and by at most 0.03."], "outcome": "The top is a saddle that was converged on DFT's forces, with a negative curvature along its mode. DFT relaxations from its two sides gave the structures before and after it. Those could stop at 0.05 eV/Å, so either may be a shelf and no true minimum.", "top_above_the_reactants_eV": {"rev-vdW-DF2": 1.18, "r²SCAN+rVV10": 1.22, "optB88-vdW": 1.24, "RPBE": 1.3, "range": "0.12 eV, 10% of their mean size (0.06 eV without RPBE)"}, "reaction_energy_eV": {"rev-vdW-DF2": 0.18, "r²SCAN+rVV10": 0.14, "optB88-vdW": 0.21, "RPBE": 0.3, "range": "0.16 eV, 77% of their mean size (0.07 eV without RPBE)", "signs": "agree"}, "rates": {"about": "By transition-state theory, at kT/h over the highest in free energy of the top and the two sides, with no tunnelling, diffusion or count of equivalent paths. Where two fragments meet, a constant is per site, and is to be multiplied by both coverages. The adsorbate's atoms vibrate harmonically on a rigid slab, with imaginary modes and those under 50 cm⁻¹ raised to that, which understates the entropy of what is loosely bound.", "°C": [200, 300, 400], "forward": {"rev-vdW-DF2_zero_point_change_to_the_top_eV": -0.16, "rev-vdW-DF2_prefactor_over_the_top_at_300_°C_per_s": "2.7e+12", "log10_rate_constant_per_s": {"rev-vdW-DF2": [1.5, 3.4, 4.8], "r²SCAN+rVV10": [1.1, 3.1, 4.5], "optB88-vdW": [0.9, 3.0, 4.4], "RPBE": [0.2, 2.4, 3.9], "range": [1.3, 1.0, 0.9], "range_without_RPBE": [0.6, 0.4, 0.4]}}, "backward": {"rev-vdW-DF2_zero_point_change_to_the_top_eV": -0.11, "rev-vdW-DF2_prefactor_over_the_top_at_300_°C_per_s": "2.7e+12", "log10_rate_constant_per_s": {"rev-vdW-DF2": [2.9, 4.6, 5.8], "r²SCAN+rVV10": [2.0, 3.9, 5.1], "optB88-vdW": [2.7, 4.4, 5.6], "RPBE": [2.9, 4.5, 5.7], "range": [0.9, 0.7, 0.7], "range_without_RPBE": [0.9, 0.7, 0.7]}}}, "in_rev-vdW-DF2": {"apart": {"CH3CH(CH3)NC(CH3)NC(CH2)CH2*": "C to 1 Cu (×3); N to 2 Cu; N to 1 Cu", "O*": "O to 3 Cu", "CH3CH(CH2)NC(CH3)NC(CH2)CH2*": "C to 1 Cu (×3); N to 1 Cu (×2)", "OH*": "O to 3 Cu"}, "along_the_path": {"before": {"eV_against_the_top_on_the_structures_mesh": -1.17, "parting_C17–H18_Å": 1.11, "forming_H18–O25_Å": 2.65, "bonded": "C to 1 Cu (×3); N to 1 Cu (×2); O to 3 Cu"}, "top": {"eV_against_the_top_on_the_structures_mesh": 0.0, "parting_C17–H18_Å": 1.48, "forming_H18–O25_Å": 1.21, "bonded": "C to 1 Cu (×4); N to 1 Cu (×2); O to 3 Cu"}, "after": {"eV_against_the_top_on_the_structures_mesh": -0.8, "parting_C17–H18_Å": 3.75, "forming_H18–O25_Å": 0.97, "bonded": "C to 1 Cu (×4); N to 1 Cu (×2); O to 3 Cu"}}, "at_the_top": {"bonds_to_the_slab_Å": {"C1–Cu(s)": [2.17], "C4–Cu(s)": [2.33], "C5–Cu(s)": [2.07], "N8–Cu(s)": [1.95], "N14–Cu(s)": [1.99], "C17–Cu(s)": [2.21], "O25–Cu(s)": [1.93, 1.96, 2.09]}, "own_bonds_Å": {"C1–C4": 1.41, "C4–C5": 1.45, "C4–N8": 1.41, "N8–C9": 1.34, "C9–C10": 1.51, "C9–N14": 1.33, "N14–C15": 1.47, "C15–C17": 1.53, "C15–C21": 1.54, "H18–O25": 1.21}, "bader_charge_e": -1.59, "bader_charges_e": {"C1": -0.16, "C4": 0.32, "C5": -0.17, "N8": -1.16, "C9": 1.03, "C10": 0.02, "N14": -1.1, "C15": 0.36, "C17": -0.32, "C21": 0.02, "O25": -1.06}, "work_function_eV": {"clean": 5.04, "with_it": 4.18}, "d_band_centre_of_the_bonded_atoms_when_clean_eV": -2.45, "largest_move_of_a_slab_atom_Å": 0.17, "wavenumbers_cm-1": "1434i 52 69 93 107 128 145 159 174 208 220 238 272 296 305 328 333 385 402 423 466 481 499 527 566 581 605 640 690 729 788 822 825 879 897 925 954 963 986 1001 1018 1035 1089 1116 1141 1202 1250 1266 1279 1297 1302 1348 1358 1392 1401 1410 1421 1431 1435 1437 1441 1467 2851 2881 2938 2942 2958 2993 3009 3012 3019 3029 3053 3073 3117", "structure_Å": "C1 0.00 0.00 2.27; H2 0.88 0.52 2.64; H3 -0.04 -1.08 2.45; C4 -1.21 0.71 2.13; C5 -1.29 2.15 2.10; H6 -0.41 2.67 2.49; H7 -2.24 2.56 2.47; N8 -2.41 0.01 1.85; C9 -2.97 -0.91 2.64; C10 -2.57 -0.98 4.09; H11 -1.81 -0.23 4.32; H12 -3.43 -0.82 4.75; H13 -2.15 -1.97 4.33; N14 -3.90 -1.71 2.13; C15 -4.80 -2.46 3.03; H16 -4.20 -2.81 3.90; C17 -5.36 -3.71 2.35; H18 -6.58 -3.24 1.66; H19 -6.03 -4.25 3.06; H20 -4.53 -4.43 2.19; C21 -5.90 -1.53 3.55; H22 -5.48 -0.68 4.11; H23 -6.58 -2.08 4.22; H24 -6.50 -1.13 2.72; O25 -7.62 -2.78 1.24; Cu(s) -0.11 0.31 0.12; Cu(s) -1.46 2.60 0.08; Cu(s) -2.85 0.35 -0.02; Cu(s) -4.06 -1.86 0.15; Cu(s) -5.33 -4.09 0.17; Cu(s) -7.95 -4.20 -0.03; Cu(s) -9.14 -1.86 0.15; Cu(s) -6.58 -1.73 -0.06"}}, "notes": ["Whatever has over nine atoms other than H is in a wider cell than the rest. Each energy is taken against its own cell's clean slab."], "run_times": ["a search for a fragment's poses with the learned potential PET-MAD (124 atoms): 1,663 s on 16 vCPUs (AMD EPYC).", "a search for a step's saddles with the learned potential PET-MAD (125 atoms): 1,116 s on 16 vCPUs (Intel Xeon).", "rev-vdW-DF2 search for a saddle and its ends in our DFT code, with the learned potential PET-MAD choosing the steps (125 atoms): 4,098 s on 16 vCPUs (Intel Xeon).", "rev-vdW-DF2 relaxation of a slab in our DFT code (100 atoms): 52 s on 16 vCPUs (AMD EPYC).", "rev-vdW-DF2 single point on a slab in our DFT code, with a search for lower electronic states, 3 runs (100 to 125 atoms): 39 to 1,159 s each on 16 vCPUs (AMD EPYC, Intel Xeon).", "r²SCAN+rVV10 single point on a slab in our DFT code, with a search for lower electronic states, 2 runs (100 to 125 atoms): 264 to 588 s each on 16 vCPUs (AMD EPYC, Intel Xeon).", "optB88-vdW single point on a slab in our DFT code, with a search for lower electronic states, 2 runs (100 to 125 atoms): 144 to 194 s each on 16 vCPUs (AMD EPYC, Intel Xeon).", "RPBE single point on a slab in our DFT code, with a search for lower electronic states, 2 runs (100 to 125 atoms): 94 to 118 s each on 16 vCPUs (AMD EPYC, Intel Xeon).", "searches for saddles and their ends with a learned potential, and not DFT (125 atoms): 26 s on one shared H100.", "rev-vdW-DF2 force constants of an adsorbate by finite differences in our DFT code, 5 runs (125 atoms): 1,178 to 5,417 s each on 16 vCPUs (AMD EPYC, Intel Xeon)."]}